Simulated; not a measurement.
{"material": "amorphous SiO₂/largely crystalline HfO₂ with an oxide layer of 75% C and 25% Dy", "family": "dipole layers between amorphous silica and largely crystalline hafnia", "design": {"dopant": "Dy", "codopant": "C", "share": 75}, "added_cations_1e14_per_cm2": {"C": 5.44, "Dy": 1.81}, "method": "Learned potentials made this structure. NEP89 quenched the two films, and PET-MAD relaxed them, and then, with every mass set to 25 u, melted the middle of the stack at 5000 K, held it at 3200 K for 4.5 ps, cooled it to 1400 K in 9 ps and then to 100 K, and relaxed it. r²SCAN in our DFT code at 500 eV (PAW, Γ point, dipole correction) then relaxed it for up to 12 steps, towards 0.12 eV/Å. Atoms tagged 0 stayed where the potentials put them, and those tagged 2 moved as one body. The undoped stacks' and crystalline oxides' values were calculated beforehand in our DFT code, with the same PAW files. A threshold shift is the vacuum step of a blank, which is the same stack with a layer of HfO₂, less this stack's. The learned potential is poor for open 4f shells, so it melted Y in place of Dy, and only the DFT relaxation tells the two apart. There Dy is trivalent, with its 4f electrons held in the core, so their levels are left out of the gap. In trials with C alone, no chain of bonds joined the silica to the hafnia in 12 of 16 cells. The shift of such a cell is that of two separate faces with the oxide between them, and not of a bonded gate stack. About half of the carbon was free CO₂.", "check_against_measurements": "This method missed its check: for six elements, differences between mean shifts were 0.32 V off, where 0.25 was allowed and predicting no change gives 0.44. That supports a large change's direction, and not its size. The other quantities are unchecked. No measured shift was compared for C. Measured with Dy alone, in other stacks: about −0.25 V from a 1 nm cap, of which an unknown share reached the interface (Van Elshocht et al., Journal of Vacuum Science and Technology B 27, 209, 2009).", "limits": "There is no silicon channel, gate metal or fixed charge, and the layer was put at the interface by hand. The potentials have no explicit long-range electrostatics. PET-MAD's energies favour large dipoles more than r²SCAN's do, so it probably exaggerates differences between layers. The slab's free faces can set its gap. The melt's height is fixed by an assumed volume for each oxide, which the added thickness mostly repeats.", "note": "This is one small glass. Its step scatters from glass to glass by 0.6 to 1.2 V, depending on the layer, so only the mean of many is a prediction. A state's shares are as our DFT code divides it among the atoms, and another division would give other shares.", "caution": "Some of these results are doubtful; see the notes after them.", "zero_of_the_shifts": "The blank only adds HfO₂ to HfO₂, which should shift nothing, yet its vacuum step lies 0.26 ± 0.05 V from that of the stack with no layer, for an unknown cause. So the zero of these shifts is unsure by about that much, and those from the blank were mostly more negative than the measured ones.", "r2SCAN": {"vacuum_step_hafnia_less_silica_eV": -1.588, "slab_gap_eV": 3.87, "highest_filled_state_shares": {"Si": 0.0, "O": 0.94, "Hf": 0.02, "C": 0.04, "Dy": 0.0}, "lowest_empty_state_shares": {"Si": 0.0, "O": 0.39, "Hf": 0.61, "C": 0.0, "Dy": 0.0}, "threshold_shift_V": 0.169, "largest_force_left_eV_per_angstrom": 0.341, "dopants": {"C": {"effective_coordination_number": 2.41, "oxygen_bond_angstrom": 1.219, "share_of_its_oxygens_on_Si": 0.07, "share_of_its_oxygens_on_Hf": 0.4}, "Dy": {"effective_coordination_number": 6.2, "oxygen_bond_angstrom": 2.309, "share_of_its_oxygens_on_Si": 0.0, "share_of_its_oxygens_on_Hf": 0.79}}, "Si_O_Si_bridges": 47, "oxygens_on_one_Si": 2, "O_O_bonds": 0}, "structure_from_the_learned_potentials": {"cell_angstrom": [10.5, 10.5, 30.0], "elements": "Si O O Si Si Si Si O O Si Si O Si O O O O O O Si O O Si O O O O Si O Si O Si O O O O O O Si O O O Si O Si O Si Si O Si O Si Si O O Si O O O O O O O Si O Si O O O O O O O O O Hf Hf Hf O O O Hf O Hf O Hf O Hf Hf Hf O O O Hf O O Hf Hf O O Hf Hf O O O Hf O O Hf O O Hf O O O O O Hf Hf O O Hf O O Hf O O Hf Hf O O O O O O O O O O O Hf O O O C C O O O C O O O Dy Dy O O O O O C O O O C O C", "tags": "00011000001101010111011001100101111101110100111110001101111001001010101012121222221222212211211211212121112211121121212211221222211121121121112211111111111111111111111", "positions_angstrom": [[0.76, 0.581, 5.907], [4.452, 4.374, 8.073], [8.65, 3.185, 6.796], [4.171, 2.432, 11.136], [10.296, 3.874, 10.336], [4.683, 7.5, 6.607], [5.706, 1.906, 6.0], [0.191, 9.733, 6.614], [2.17, 0.05, 5.255], [8.631, 1.666, 6.207], [8.162, 7.238, 10.788], [4.399, 7.654, 10.442], [9.533, 9.768, 7.756], [9.086, 5.56, 13.782], [4.379, 6.017, 5.994], [7.596, 6.029, 11.757], [1.183, 1.844, 6.832], [10.462, 2.271, 10.129], [9.737, 6.99, 10.496], [7.304, 10.096, 11.958], [5.341, 3.475, 5.735], [5.285, 9.915, 9.428], [7.019, 1.961, 12.413], [3.704, 10.429, 7.51], [3.813, 7.754, 7.962], [3.356, 9.745, 11.453], [0.944, 4.991, 10.714], [9.352, 4.511, 7.4], [2.787, 3.875, 6.096], [10.381, 6.533, 14.095], [4.206, 8.718, 5.616], [8.324, 4.794, 12.563], [10.029, 10.11, 9.269], [7.466, 3.44, 13.016], [7.304, 0.587, 13.339], [4.303, 1.689, 9.711], [7.197, 1.58, 5.457], [8.139, 8.766, 11.47], [3.282, 4.286, 9.18], [7.986, 8.646, 17.121], [8.646, 0.603, 7.45], [3.814, 3.94, 10.666], [1.56, 3.396, 7.044], [2.054, 3.38, 8.589], [3.188, 7.274, 9.424], [4.191, 4.223, 14.371], [0.716, 6.601, 11.044], [2.294, 0.417, 11.301], [1.781, 7.609, 10.278], [7.62, 7.162, 7.755], [9.89, 1.242, 5.214], [4.726, 0.668, 8.54], [4.735, 9.198, 10.798], [2.915, 1.781, 11.93], [8.622, 8.436, 7.752], [0.351, 0.705, 10.111], [7.333, 7.052, 9.377], [1.933, 0.598, 9.695], [5.459, 2.303, 12.076], [9.582, 4.357, 8.996], [0.354, 4.46, 6.765], [0.699, 0.222, 11.68], [4.675, 0.869, 5.28], [4.265, 4.461, 6.449], [5.838, 8.169, 17.174], [3.661, 10.243, 5.884], [2.783, 5.779, 9.133], [8.454, 5.859, 7.171], [0.686, 6.775, 12.681], [5.608, 1.663, 7.617], [7.531, 1.028, 11.082], [6.298, 7.531, 6.868], [2.334, 5.077, 20.822], [6.546, 1.494, 24.784], [1.922, 1.01, 14.587], [5.108, 1.493, 23.258], [6.091, 1.696, 19.461], [10.364, 4.988, 23.254], [6.22, 10.242, 22.971], [8.991, 4.987, 24.722], [3.694, 6.748, 22.779], [10.358, 1.492, 23.255], [10.215, 6.71, 19.257], [5.106, 8.494, 23.264], [3.692, 10.246, 22.776], [7.693, 10.241, 24.356], [8.952, 3.233, 22.771], [3.515, 6.738, 20.651], [7.696, 6.741, 24.356], [7.697, 3.238, 24.354], [1.901, 10.46, 19.578], [2.264, 6.895, 19.036], [3.735, 8.498, 24.736], [0.852, 4.899, 19.353], [7.384, 6.63, 19.084], [8.946, 6.743, 22.771], [3.452, 10.039, 20.705], [8.62, 10.266, 20.629], [1.294, 8.493, 24.783], [10.135, 4.922, 21.11], [2.443, 6.743, 24.36], [8.787, 3.204, 20.625], [6.229, 3.241, 22.963], [7.594, 4.957, 20.96], [1.148, 8.55, 17.458], [3.474, 3.383, 20.617], [0.98, 3.24, 22.963], [6.552, 4.989, 24.784], [9.958, 9.126, 16.592], [7.31, 3.251, 19.064], [4.327, 9.537, 18.795], [2.445, 3.241, 24.357], [4.53, 1.428, 20.917], [1.976, 3.002, 19.434], [0.972, 6.743, 22.97], [4.911, 8.502, 21.015], [0.97, 10.244, 22.97], [8.771, 6.709, 20.653], [2.441, 10.244, 24.36], [8.987, 8.493, 24.726], [6.924, 10.33, 19.238], [6.267, 8.359, 19.274], [3.736, 1.493, 24.732], [3.702, 3.239, 22.775], [6.215, 5.001, 19.507], [6.221, 6.744, 22.972], [1.3, 4.99, 24.783], [10.357, 8.494, 23.256], [5.112, 4.99, 23.259], [7.46, 1.558, 20.963], [4.832, 3.431, 19.175], [2.325, 8.406, 21.041], [8.943, 10.244, 22.769], [4.882, 5.057, 21.129], [2.565, 6.196, 16.05], [6.547, 8.492, 24.786], [10.088, 8.514, 21.168], [8.886, 3.362, 16.114], [1.294, 1.496, 24.785], [4.822, 1.009, 17.856], [0.856, 8.494, 19.525], [9.975, 3.422, 19.001], [3.74, 4.992, 24.728], [8.986, 1.488, 24.729], [1.945, 1.499, 15.624], [4.268, 10.395, 17.708], [10.006, 1.449, 20.966], [5.814, 9.461, 11.941], [3.657, 9.968, 16.719], [7.967, 4.012, 16.36], [6.929, 8.024, 15.214], [9.32, 4.015, 11.588], [5.221, 2.305, 15.164], [3.39, 7.725, 17.322], [0.504, 1.403, 18.565], [0.708, 5.454, 15.093], [4.836, 6.682, 19.064], [10.153, 7.878, 14.945], [2.046, 2.056, 16.654], [9.792, 9.888, 18.989], [4.712, 3.266, 14.763], [1.091, 4.996, 17.219], [7.031, 4.664, 16.608], [7.626, 8.444, 20.808], [1.47, 5.567, 16.159], [10.322, 0.475, 16.596], [6.93, 8.26, 16.395]]}, "structure_after_r2SCAN": {"cell_angstrom": [10.5, 10.5, 30.0], "elements": "Si O O Si Si Si Si O O Si Si O Si O O O O O O Si O O Si O O O O Si O Si O Si O O O O O O Si O O O Si O Si O Si Si O Si O Si Si O O Si O O O O O O O Si O Si O O O O O O O O O Hf Hf Hf O O O Hf O Hf O Hf O Hf Hf Hf O O O Hf O O Hf Hf O O Hf Hf O O O Hf O O Hf O O Hf O O O O O Hf Hf O O Hf O O Hf O O Hf Hf O O O O O O O O O O O Hf O O O C C O O O C O O O Dy Dy O O O O O C O O O C O C", "tags": "00011000001101010111011001100101111101110100111110001101111001001010101012121222221222212211211211212121112211121121212211221222211121121121112211111111111111111111111", "positions_angstrom": [[0.76, 0.581, 5.907], [4.452, 4.374, 8.073], [8.65, 3.185, 6.796], [4.157, 2.405, 11.104], [10.344, 3.774, 10.263], [4.683, 7.5, 6.607], [5.706, 1.906, 6.0], [0.191, 9.733, 6.614], [2.17, 0.05, 5.255], [8.631, 1.666, 6.207], [8.193, 7.127, 10.761], [4.365, 7.644, 10.442], [9.533, 9.768, 7.756], [9.122, 5.325, 13.708], [4.379, 6.017, 5.994], [7.65, 5.868, 11.677], [1.183, 1.844, 6.832], [10.503, 2.186, 9.989], [9.755, 6.876, 10.426], [7.346, 9.95, 11.943], [5.341, 3.475, 5.735], [5.267, 9.936, 9.467], [7.024, 1.803, 12.328], [3.704, 10.429, 7.51], [3.813, 7.754, 7.962], [3.398, 9.743, 11.544], [0.996, 4.886, 10.615], [9.352, 4.511, 7.4], [2.787, 3.875, 6.096], [10.5, 6.174, 13.954], [4.206, 8.718, 5.616], [8.362, 4.618, 12.464], [10.04, 10.048, 9.268], [7.457, 3.296, 12.879], [7.317, 0.47, 13.296], [4.237, 1.711, 9.657], [7.197, 1.58, 5.457], [8.199, 8.63, 11.481], [3.294, 4.267, 9.185], [8.227, 8.135, 16.816], [8.646, 0.603, 7.45], [3.851, 3.934, 10.671], [1.56, 3.396, 7.044], [2.054, 3.38, 8.589], [3.181, 7.265, 9.401], [4.206, 3.984, 13.877], [0.743, 6.491, 10.938], [2.297, 0.375, 11.336], [1.755, 7.582, 10.215], [7.62, 7.162, 7.755], [9.89, 1.242, 5.214], [4.726, 0.668, 8.54], [4.731, 9.172, 10.816], [2.884, 1.787, 11.898], [8.622, 8.436, 7.752], [0.387, 0.627, 10.093], [7.327, 7.019, 9.368], [1.97, 0.47, 9.713], [5.459, 2.117, 11.993], [9.582, 4.357, 8.996], [0.354, 4.46, 6.765], [0.693, 0.214, 11.685], [4.675, 0.869, 5.28], [4.265, 4.461, 6.449], [6.175, 7.451, 16.547], [3.661, 10.243, 5.884], [2.81, 5.764, 9.128], [8.454, 5.859, 7.171], [0.758, 6.555, 12.566], [5.608, 1.663, 7.617], [7.569, 0.864, 11.032], [6.298, 7.531, 6.868], [2.834, 4.438, 20.309], [7.025, 0.81, 24.291], [2.312, 0.172, 14.256], [5.587, 0.809, 22.765], [6.569, 1.037, 18.984], [10.843, 4.304, 22.761], [6.7, 9.558, 22.478], [9.47, 4.303, 24.229], [4.174, 6.064, 22.286], [10.837, 0.808, 22.762], [10.722, 6.053, 18.777], [5.585, 7.81, 22.771], [4.172, 9.562, 22.283], [8.173, 9.557, 23.863], [9.432, 2.549, 22.278], [4.041, 6.09, 20.147], [8.175, 6.057, 23.863], [8.176, 2.554, 23.861], [2.375, 9.809, 19.194], [2.773, 6.289, 18.54], [4.214, 7.814, 24.243], [1.336, 4.241, 18.882], [7.912, 5.946, 18.551], [9.426, 6.059, 22.278], [3.977, 9.36, 20.226], [9.04, 9.595, 20.175], [1.773, 7.809, 24.29], [10.617, 4.254, 20.628], [2.923, 6.059, 23.868], [9.248, 2.552, 20.138], [6.708, 2.557, 22.47], [8.069, 4.295, 20.443], [1.624, 8.058, 17.058], [3.971, 2.734, 20.137], [1.459, 2.556, 22.47], [7.031, 4.305, 24.291], [10.31, 8.709, 16.436], [7.8, 2.57, 18.566], [4.792, 8.882, 18.276], [2.924, 2.557, 23.864], [5.017, 0.76, 20.436], [2.461, 2.352, 18.978], [1.452, 6.059, 22.477], [5.404, 7.826, 20.517], [1.45, 9.56, 22.477], [9.255, 6.042, 20.154], [2.92, 9.56, 23.867], [9.466, 7.809, 24.233], [7.374, 9.679, 18.803], [6.797, 7.671, 18.649], [4.216, 0.809, 24.239], [4.181, 2.555, 22.282], [6.694, 4.344, 18.972], [6.7, 6.06, 22.48], [1.779, 4.306, 24.29], [10.837, 7.81, 22.763], [5.592, 4.306, 22.766], [7.927, 0.909, 20.503], [5.308, 2.765, 18.687], [2.834, 7.731, 20.586], [9.422, 9.56, 22.276], [5.372, 4.391, 20.626], [2.796, 5.735, 15.495], [7.026, 7.808, 24.293], [10.558, 7.835, 20.691], [8.689, 2.874, 15.627], [1.773, 0.812, 24.292], [5.327, 0.359, 17.366], [1.379, 7.83, 19.097], [10.456, 2.781, 18.531], [4.219, 4.308, 24.235], [9.466, 0.804, 24.236], [2.399, 0.728, 15.259], [4.747, 9.76, 17.209], [10.477, 0.771, 20.449], [5.864, 9.309, 11.923], [4.135, 9.362, 16.208], [7.861, 3.534, 16.072], [7.396, 7.956, 14.705], [9.408, 3.84, 11.55], [5.312, 2.282, 15.016], [3.782, 7.15, 16.79], [0.999, 0.795, 18.225], [0.813, 4.989, 14.828], [5.351, 6.026, 18.55], [10.357, 7.47, 14.85], [2.566, 1.336, 16.248], [10.223, 9.19, 18.538], [4.76, 3.134, 14.444], [1.627, 4.329, 16.771], [7.008, 4.22, 16.506], [8.095, 7.755, 20.267], [1.768, 5.036, 15.728], [10.709, 0.038, 16.279], [7.274, 7.854, 15.899]]}, "notes_on_the_results": {"known_limit": "Where our DFT code holds a lanthanide's 4f shell in the core, it uses pslibrary's PAW files with an added f projector. That projector was set by agreement with VASP, so a repeat in VASP isn't wholly independent. "}, "run_times": ["melt and quench of 2 cells with the learned potential PET-MAD, 64 runs (167 atoms): 2,157 to 5,094 s each on 4 vCPUs (AMD EPYC, Intel Xeon).", "r²SCAN relaxation in our DFT code, 122 runs (167 atoms): 182 to 1,385 s each on 16 vCPUs (AMD EPYC, Intel Xeon).", "HSE06 single point in our DFT code, 4 runs (167 atoms): 470 to 719 s each on 16 vCPUs (AMD EPYC).", "r²SCAN relaxation in our DFT code (167 atoms): 643 s on 16 vCPUs (AMD EPYC)."]}